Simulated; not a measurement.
{"subject": "Diffusion of one W adatom on bare RuO₂(110)", "series": ["Adatoms on bare RuO₂(110), in which the adatom changes", "W adatoms on bare faces of compounds and semiconductors, in which the substrate changes"], "substrate": "The cell has Ru₃₆O₇₂ and one adatom, in 11.25 × 11.25 Å at 112°, and is 24.3 Å high. The slab was cut from the bulk crystal, with 3 trilayers. The lowest is held at the bulk's places. Its lattice constants are r²SCAN+rVV10's. This slab's lowest state is magnetic in r²SCAN+rVV10, and more weakly so in RPBE, which wasn't checked against a measurement. In rev-vdW-DF2 the slab's moments of over 0.3 μB are all parallel. The clean slab was relaxed in each semilocal method, also from one random shake, which found nothing lower by over 0.02 eV.", "method": {"rev-vdW-DF2": "Plane-wave PAW in the DFT code, with a cutoff of 510 eV (the middle of a smooth one), 3 × 3 k-points centred on Γ, Gaussian smearing of 0.15 eV extrapolated to zero, and a dipole correction. Spin is collinear, with a free moment. Each site and saddle is converged to 0.03 eV/Å on DFT's own forces, and each saddle's DFT curvature along its path is negative or nearly zero, unless a doubt says otherwise. Forces had an SCF tolerance of 1e-6 eV an atom, which is looser than the default. Each energy had the default, and the program's search for lower electronic states. In a magnetic slab that search keeps the order of the slab's moments.", "r²SCAN+rVV10": "Converged in the same way in the same cell, with a cutoff of 570 eV. rev-vdW-DF2's points didn't give its barriers, so it had a search of its own, from those paths.", "RPBE": "Converged in the same way in the same cell, with a cutoff of 510 eV. rev-vdW-DF2's points didn't give its barriers, so it had a search of its own, from those paths.", "search": "The learned potential PET-MAD-S v1.6.0 and then PET-OMAD-S v1.0.0, corrected to this case's 161 rev-vdW-DF2 points, proposed the structures. From 11 unlike places it found 4 sites and traced 11 paths between sites. Exchange with the surface's atoms isn't covered. Every energy here is DFT's, but which sites a saddle joins, and the stability of each point in other directions, rest on that corrected potential.", "left_out": "The energies have no zero-point or thermal part, and no spin–orbit coupling. The cell is neutral, and the surface has no defects but those named."}, "known_errors": ["Against 87 measured barriers on flat faces, mostly of metals, r²SCAN+rVV10's median error is 26% (0.08 eV), more often too high than too low, which misses our mark of 20%. Between cases that share an adatom or a substrate and differ by over 0.1 eV, it has the right order in 169 of 186 pairs, with a mean error of 47% of the mean difference. The measurements have errors too, and those of different laboratories sometimes differ severalfold. Only 9 of them aren't on metals (Ge(001), Si(001), TiO2(110), graphene), and there the median error is 31% (0.09 eV), or 26% in PBEsol.", "Against 26 measured adsorption energies of metal atoms, nearly all on metals, r²SCAN+rVV10's median error is 26% (0.53 eV; always guessing the measured median gives 15%), and it binds too strongly in 21. That misses our mark of 10%.", "A harder search from other starts, begun on another potential, was made for 19 random cases of this sort (4 slower ones, on the less symmetric faces above all, had not ended, and may do worse). It changed 1 of 18 barriers by over 0.03 eV (+0.12 eV), and 3 more had a value in only one of the searches. Rearranged structures are only met by chance, and it met one over 0.1 eV below the usual search's lowest in 4 of those cases. In one its lowest site was 0.1 eV (3%) lower.", "Thicker or wider slabs of this sort weren't tried with an adatom."], "meanings": "An adsorption energy is from the clean slab and the free atom, and is negative where the atom binds. A barrier for hopping is the highest saddle on the lowest route that was found from the adatom's lowest site to a copy of it, less that site's energy. A structure counts as rearranged, and not as a site, if an atom of the slab has left its place, or if the adatom lies over 2 Å below where it would touch the slab from above (by covalent radii).", "doubts": ["Some of these results are doubtful; see the notes after them."], "energies_eV": {"adsorption energy": {"rev-vdW-DF2": -8.474, "r²SCAN+rVV10": -6.798}, "adsorption energy in the rearranged structure": {"rev-vdW-DF2": -9.897}}, "not_found": ["rev-vdW-DF2 has no barrier for hopping in the easiest direction, as it didn't converge on a saddle at the top of the path.", "r²SCAN+rVV10 has no barrier for hopping in the easiest direction, as its search ended with no route whose site and highest saddle it had both matched to converged ones.", "RPBE has no barrier for hopping in the easiest direction, as it didn't converge on a saddle at the top of the path.", "rev-vdW-DF2 has no barrier for hopping in any other direction, as the paths that were tried lead down into a rearranged structure.", "RPBE has no barrier for hopping in any other direction, as the paths that were tried lead down into a rearranged structure.", "The adsorption energy isn't given in RPBE. Near rev-vdW-DF2's site it converged to -7.09 eV, in a structure that its search didn't count as a site, and the lowest one that it did count has -5.91 eV."], "agreement_between_methods": ["The adsorption energy spans 1.676 eV among these 2 methods, or 22% of their mean size.", "They agree on the sign of each energy that more than one of them gives."], "sites_and_saddles_in_rev-vdW-DF2": {"lowest site": {"nearest_neighbours_A": "2 O at 1.80, 1 O at 1.87, 1 Ru at 2.57", "height_over_the_clean_slab's_outermost_atom_A": -0.11, "most_displaced_atom_of_the_slab": "Ru, by 1.31 Å, with its neighbours 2 O at 1.90, 1 O at 1.93, 1 O at 2.19, 1 O at 2.29, 1 W at 2.57, 1 O at 2.58, 2 Ru at 2.61 Å", "adatom's_Bader_charge_e": 2.01, "adatom's_Hirshfeld_moment_muB_along_the_top_layer's": 0.01, "change_in_the_work_function_eV": -0.16, "atoms_around_the_adatom_A": "W 0.00 0.00 0.00; O -0.89 1.49 0.45; O 1.72 -0.27 0.45; O -0.54 -0.80 -1.60; Ru 0.69 1.01 -2.27; Ru -2.58 -1.00 -1.19; Ru 0.03 -2.77 -1.19; O 1.59 2.35 -1.21; O -1.03 1.82 -2.29; O 2.08 -0.28 -2.29; Ru -2.18 2.51 -0.94; Ru 3.14 -1.09 -0.94; O -3.21 0.87 -1.05; O 2.00 -2.66 -1.05; O -1.94 -2.86 -1.04; O -2.56 -0.99 -3.10; O 0.03 -2.75 -3.10"}, "other site 1": {"energy_over_the_lowest_site_eV": 1.499, "nearest_neighbours_A": "3 O at 1.90, 1 Ru at 2.50, 1 Ru at 2.65, 1 Ru at 2.70", "height_over_the_clean_slab's_outermost_atom_A": -0.02, "most_displaced_atom_of_the_slab": "O, by 1.05 Å, with its neighbours 1 W at 1.90, 1 Ru at 2.00 Å", "adatom's_Bader_charge_e": 1.81, "adatom's_Hirshfeld_moment_muB_along_the_top_layer's": -0.04, "change_in_the_work_function_eV": -0.03, "atoms_around_the_adatom_A": "W 0.00 0.00 0.00; O -1.49 1.16 -0.17; O 1.60 -0.88 -0.54; O -1.04 -1.56 0.30; Ru 0.96 1.76 -1.49; Ru -2.34 -0.59 -1.10; Ru 0.33 -2.44 -1.11; O -0.94 -1.46 -2.39; O 0.04 3.21 -0.80; O 2.79 1.27 -1.26; O 0.73 0.99 -3.21; Ru -1.80 2.83 -1.23; Ru 3.37 -0.60 -1.30; O 1.55 -3.43 0.00; O -3.81 0.04 0.02; O -3.32 -2.20 -1.32"}, "rearranged structure": {"energy_over_the_lowest_site_eV": -1.423, "place": "beneath the surface", "nearest_neighbours_A": "1 O at 1.79, 1 O at 1.80, 1 O at 1.89, 1 O at 2.09, 1 O at 2.11, 1 O at 2.37, 1 Ru at 2.63", "height_over_the_clean_slab's_outermost_atom_A": -0.58, "most_displaced_atom_of_the_slab": "Ru, by 2.13 Å, with its neighbours 1 O at 1.98, 1 O at 2.06, 1 O at 2.08, 1 O at 2.09, 1 O at 2.11, 1 O at 2.48, 1 Ru at 2.59, 2 Ru at 2.62, 1 W at 2.63, 1 Ru at 2.84, 1 Ru at 2.99 Å", "adatom's_Bader_charge_e": 2.73, "adatom's_Hirshfeld_moment_muB_along_the_top_layer's": 0.0, "change_in_the_work_function_eV": -0.06, "atoms_around_the_adatom_A": "W 0.00 0.00 0.00; O 1.22 -0.82 1.02; O -1.33 0.86 0.85; O 0.96 1.57 -0.42; O 0.87 -0.90 -1.68; O -1.24 -1.70 0.09; O -1.43 0.72 -1.75; Ru -1.16 -1.31 -1.96; Ru 2.44 -1.82 -0.47; Ru -2.75 1.70 -0.49; Ru 2.94 1.70 -0.73; O 3.49 -0.19 -0.58; Ru 0.33 3.46 -0.73; Ru -0.66 -3.54 -0.66; O 1.31 -3.40 -0.55; O -1.63 3.29 -0.59; Ru -3.26 -1.81 -0.53; O -3.84 0.08 -0.48; O 0.52 0.92 -3.82; Ru 1.14 -0.95 -3.84; Ru -1.45 0.82 -3.82; O -0.88 -1.14 -3.91"}}, "in_the_other_searches": {"r²SCAN+rVV10": {"lowest site": {"nearest_neighbours_A": "2 O at 1.89, 1 O at 2.02, 1 Ru at 2.24", "size_of_the_adatom's_moment_muB": 1.09}}, "RPBE": {"lowest site": {"nearest_neighbours_A": "1 O at 1.81, 1 O at 1.82, 1 Ru at 2.53", "size_of_the_adatom's_moment_muB": 1.94}}}, "clean_surface": {"work_function_eV": {"rev-vdW-DF2": 5.67, "r²SCAN+rVV10": 5.67, "RPBE": 5.34}, "top_layer's_d_band_centre_from_the_Fermi_level_eV": {"rev-vdW-DF2": {"Ru": -1.2}}, "largest_Hirshfeld_moment_of_an_atom_muB": {"rev-vdW-DF2": 0.47, "r²SCAN+rVV10": 1.47, "RPBE": 0.63}}, "free_atom": {"moment_muB": {"rev-vdW-DF2": 6.0, "r²SCAN+rVV10": 6.0, "RPBE": 6.0}, "note": "Each is that method's lowest state, while the real atom has 4 unpaired electrons (by ASE's table)."}, "notes_on_the_results": {"doubts": ["In rev-vdW-DF2 another search's lowest site relaxed into a rearranged structure, 0.30 eV under its own. So its barriers are those of a metastable adatom.", "RPBE converged on a lower minimum than the one given, which the search's last paths don't include, so it may have missed a lower site.", "The search met a structure in which the atom has gone beneath the surface, or displaced or reacted with its atoms, and which is 1.42 eV lower in rev-vdW-DF2, 3.06 eV lower in r²SCAN+rVV10 and 2.36 eV lower in RPBE. So any barriers are those of a metastable adatom, and the barrier to that structure, which wasn't calculated, may be lower.", "In rev-vdW-DF2 and RPBE a path between sites that is lower than the hop leads down into a rearranged structure, on the corrected potential. It wasn't counted as a hop, so the atom may well sink or react before it hops, and no rates are given.", "The methods give the adatom unlike spins at its lowest site, with 0.0 μB in rev-vdW-DF2, 1.1 μB in r²SCAN+rVV10 and 1.9 μB in RPBE."]}, "run_times": ["r²SCAN+rVV10 relaxation of a clean slab (108 atoms): 1,003 s on 16 vCPUs (AMD EPYC).", "rev-vdW-DF2 relaxation of a clean slab, 2 runs (108 atoms): 111 to 1,212 s each on 16 vCPUs (AMD EPYC).", "search for sites and paths on the learned potential PET-MAD-S v1.6.0 (109 atoms): 7,527 s on 8 vCPUs (AMD EPYC).", "rev-vdW-DF2 single points that steer the search in the DFT code, 15 runs (109 atoms): 347 to 1,853 s each on 16 vCPUs (AMD EPYC, AMD EPYC 9755, Intel Xeon, Intel Xeon 6975P-C).", "search for sites and paths on the learned potential PET-OMAD-S v1.0.0, corrected to the DFT points so far, 8 runs (109 atoms): 4,327 to 10,471 s each on 16 vCPUs (AMD EPYC).", "rev-vdW-DF2 points that settle a minimum, and its search for lower states, in the DFT code, 3 runs (109 atoms): 827 to 2,483 s each on 16 vCPUs (AMD EPYC, Intel Xeon).", "rev-vdW-DF2 points that settle a saddle, and its search for lower states, in the DFT code, 8 runs (109 atoms): 992 to 8,262 s each on 16 vCPUs (AMD EPYC, Intel Xeon).", "search for sites and paths on the learned potential PET-OMAD-S v1.0.0, corrected to the DFT points so far, 28 runs (109 atoms): 1,141 to 13,766 s each on 8 vCPUs (AMD EPYC, Intel Xeon).", "rev-vdW-DF2 single points that steer the search in the DFT code, 2 runs (109 atoms): 23 to 35 s each on one H100.", "rev-vdW-DF2 points that settle a saddle, and its search for lower states, in the DFT code, 10 runs (109 atoms): 59 to 236 s each on one H100.", "rev-vdW-DF2 single point of a clean slab, with the search for lower states, in the DFT code (108 atoms): 572 s on 16 vCPUs (AMD EPYC).", "rev-vdW-DF2 states of a free atom in the DFT code (1 atoms): 27 s on 8 vCPUs (AMD EPYC).", "r²SCAN+rVV10 single point of a clean slab, with the search for lower states, in the DFT code (108 atoms): 760 s on 16 vCPUs (AMD EPYC).", "r²SCAN+rVV10 states of a free atom in the DFT code (1 atoms): 43 s on 8 vCPUs (AMD EPYC).", "r²SCAN+rVV10 points that settle a minimum, and its search for lower states, in the DFT code, 10 runs (109 atoms): 99 to 172 s each on one H100.", "r²SCAN+rVV10 single points that steer the search in the DFT code, 11 runs (109 atoms): 19 to 52 s each on one H100.", "r²SCAN+rVV10 points that settle a saddle, and its search for lower states, in the DFT code, 13 runs (109 atoms): 73 to 280 s each on one H100.", "RPBE relaxation of a clean slab, 2 runs (108 atoms): 69 to 677 s each on 16 vCPUs (AMD EPYC, Intel Xeon).", "RPBE single point of a clean slab, with the search for lower states, in the DFT code (108 atoms): 372 s on 16 vCPUs (AMD EPYC).", "RPBE states of a free atom in the DFT code (1 atoms): 16 s on 8 vCPUs (AMD EPYC).", "RPBE points that settle a minimum, and its search for lower states, in the DFT code, 9 runs (109 atoms): 53 to 141 s each on one H100.", "RPBE single points that steer the search in the DFT code, 6 runs (109 atoms): 18 to 37 s each on one H100.", "RPBE points that settle a saddle, and its search for lower states, in the DFT code, 15 runs (109 atoms): 62 to 316 s each on one H100.", "rev-vdW-DF2 points that settle a minimum, and its search for lower states, in the DFT code, 2 runs (109 atoms): 59 to 152 s each on one H100."]}